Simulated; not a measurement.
{"formula": "BN", "space_group": "P-6m2", "property": "infrared spectrum", "method": {"name": "r²SCAN+rVV10, from the harmonic vibrations at Γ and the Born charges, with the response to a field in r²SCAN", "program": "dft", "known_error": "In our tests of r²SCAN on 200 measured infrared and Raman lines of 41 crystals, half of the frequencies were within 1.6% and nine in ten within 7%, soft ones worst, but no intensity was compared with a measurement."}, "notes": ["Only a few kinds of bond are examined in naming a mode's motion, so it may also stretch others.", "The lines are at their harmonic, transverse frequencies. Stability away from Γ wasn't calculated. Intensities are areas, averaged over directions and for a mole of the formula as it's written. A relative one has the largest as 100. Brackets give the direction of the field that is absorbed. Only the main shares of the kinetic energy are given.", "The remaining notes are on the crystal's structure and ground state.", "The gap in r²SCAN+rVV10 is typically 20 to 30% too narrow, by our tests."], "structure": {"cell": {"a": 2.5, "c": 6.508}, "sites": [["B", "1a", 0, 0, 0], ["B", "1d", "1/3", "2/3", 0.5], ["N", "1b", 0, 0, 0.5], ["N", "1e", "2/3", "1/3", 0]], "relaxed_in": "r²SCAN+rVV10", "starting_structure": "a calculated one from the Alexandria database"}, "values": {"infrared_active_lines": 6, "strongest_line_cm-1": 1371, "its_intensity_km_per_mol": 1992, "total_intensity_km_per_mol": 2446, "highest_polar_longitudinal_frequency_cm-1": 1622, "lines": [{"frequency_cm-1": 54, "symmetry": "E′ (⊥ c)", "relative_intensity": 0, "raman_active": true, "kinetic_energy": "N 56%, B 44%"}, {"frequency_cm-1": 132, "symmetry": "A2″ (∥ c)", "relative_intensity": 0, "raman_active": false, "kinetic_energy": "N 57%, B 43%"}, {"frequency_cm-1": 764, "symmetry": "A2″ (∥ c)", "relative_intensity": 5, "raman_active": false, "kinetic_energy": "B 56%, N 44%"}, {"frequency_cm-1": 821, "symmetry": "A2″ (∥ c)", "relative_intensity": 0, "raman_active": false, "kinetic_energy": "B 57%, N 43%"}, {"frequency_cm-1": 1371, "symmetry": "E′ (⊥ c)", "relative_intensity": 100, "raman_active": true, "kinetic_energy": "B 56%, N 44%", "motion": "stretches B–N"}, {"frequency_cm-1": 1375, "symmetry": "E′ (⊥ c)", "relative_intensity": 18, "raman_active": true, "kinetic_energy": "B 56%, N 44%", "motion": "stretches B–N"}]}, "measured": ["Measured on BN (cubic, F-43m): zone-centre LO phonon 1305 cm⁻¹ (polycrystal, Raman scattering).", "Measured on BN (zinc blende, F-43m): zone-centre LO phonon 162 meV (approximate, Raman spectroscopy)."], "ground_state": {"method": "r²SCAN+rVV10", "program": "dft", "energy_above_hull_meV_per_atom": 0, "magnetic_order": "none"}, "notes_on_the_results": {"notes": ["By symmetry, the optical modes are 3A2″, seen in infrared spectra alone; and 3E′, seen in both Raman and infrared spectra.", "The Born charges, as means over directions and each element's atoms, are 2.06 for B and −2.06 for N. A line's dipole needn't follow from the mean Born charges, since their principal values run from 0.71 to 2.71 for B and from −2.72 to −0.76 for N."]}, "run_times": {"this_property": ["r²SCAN+rVV10 finite-difference Γ-point phonons with their ground state (4 atoms, 324 k-points): 28 s on 4 vCPUs (Intel Xeon).", "r²SCAN DFPT permittivity and Born charges with their ground state (4 atoms, 324 k-points, further k-points of its own for the field's response): 8 s on 4 vCPUs (AMD EPYC).", "Together these used 2.4 vCPU-minutes."]}}